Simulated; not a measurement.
{"formula": "Li4SrAs2", "space_group": "R-3m", "property": "band gap", "method": {"name": "HSE06, without phonons or spin–orbit coupling, but for the values that name the coupling", "program": "dft", "known_error": "In our tests on 150 semiconductors to which it gave 1 to 4 eV, HSE06 missed the measured gap by 0.3 eV on average, and was up to about 1 eV too narrow in ionic ones."}, "notes": ["In our tests on 16 gaps under 4 eV, HSE06 with the coupling was 0.2 eV narrower than measured on average, and it can be 1 eV narrower in an ionic crystal.", "Coordinates of k are in the reciprocal axes of the conventional cell."], "values": {"band_gap_eV": 1.48, "gap_type": "indirect", "valence_top_at": "Γ", "conduction_bottom_at": "zone-boundary point k = (0, 0.5, 1)", "least_direct_gap_eV": 2.12, "least_direct_gap_at": "Γ", "band_gap_with_spin_orbit_eV": 1.39}, "structure": {"cell": {"a": 4.401, "c": 24.042}, "sites": [["Li", "6c", 0, 0, 0.1375], ["Li", "6c", 0, 0, 0.4295], ["Sr", "3a", 0, 0, 0], ["As", "6c", 0, 0, 0.2465]], "relaxed_in": "r²SCAN", "starting_structure": "a calculated one, made by putting other elements into a structure from the Materials Project or the Crystallography Open Database and relaxing it with the learned potential PET-OMat"}, "ground_state": {"method": "r²SCAN", "program": "dft", "energy_above_hull_meV_per_atom": 0, "band_gap_eV": 1.29, "magnetic_order": "none"}, "notes_on_the_results": {"notes": ["The gap with spin–orbit coupling is HSE06's, less the 0.09 eV that the coupling takes from the gap in r²SCAN on this structure."]}, "run_times": {"this_property": ["HSE06 single point with band energies (7 atoms, 108 k-points, bands at 1 k-point): 10 s on 16 vCPUs (Intel Xeon).", "r²SCAN+SOC single point with band energies (7 atoms, 75 k-points, with a search for the band edges over many further k-points): 10 s on 16 vCPUs (Intel Xeon).", "Together these used 5.3 vCPU-minutes.", "Of these, the runs added for a study of the band edges with spin–orbit coupling (methods run: r²SCAN+SOC) used 2.7 vCPU-minutes.", "A calculation may also rest on runs that weren't added for it."]}}